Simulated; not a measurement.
{"formula": "TlCaScCl6", "space_group": "P-31c", "property": "Bader charges", "method": {"name": "r²SCAN+rVV10, with Bader's analysis of the density", "program": "our DFT code", "known_error": "In our tests on over 100 crystals, our DFT code's and VASP's mean charges of an element differed by 0.01 e in the median, and by about 0.3 e at most, in perchlorates, where our DFT code's match a calculation with all the electrons."}, "notes": ["A Bader charge is not an oxidation state: in a salt it's usually smaller, and in an alloy it also counts how the atoms share the space.", "Our own script averages the atoms' charges, and gives any maximum of the density on a bond between two like atoms of a non-metal or metalloid to those atoms.", "The values leave out spin–orbit coupling.", "The remaining notes are on the crystal's structure and ground state.", "The gap of a halide in r²SCAN+rVV10 is typically 25 to 35% too narrow, by our tests."], "values": {"mean_charges_e": {"Tl": 0.8, "Ca": 1.6, "Sc": 2.02, "Cl": -0.74}, "mean_basin_volumes_Å3": {"Tl": 32.5, "Ca": 13.1, "Sc": 9.7, "Cl": 34.1}}, "structure": {"cell": {"a": 6.867, "c": 13.063}, "sites": [["Tl", "2b", 0, 0, 0], ["Ca", "2c", "1/3", "2/3", 0.25], ["Sc", "2d", "2/3", "1/3", 0.25], ["Cl", "12i", 0.0247, 0.3876, 0.6382]], "relaxed_in": "r²SCAN+rVV10", "starting_structure": "a calculated one from the Alexandria database"}, "ground_state": {"method": "r²SCAN+rVV10", "program": "our DFT code", "energy_above_hull_meV_per_atom": 22, "magnetic_order": "none"}, "notes_on_the_results": {"notes": ["The basins leave out 3% of the cell, where the density is under 0.001 electrons per bohr³."]}, "run_times": {"this_property": ["Our DFT code, r²SCAN+rVV10 single point with Bader charges (18 atoms, 75 k-points): 21 s on 4 vCPUs (AMD EPYC)."]}}